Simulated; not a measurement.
{"formula": "CsCdAuS2", "space_group": "Cmme", "property": "relaxed structure and ground state", "method": {"name": "r²SCAN+rVV10", "program": "dft", "spin_orbit_shift_from": {"band gap": "r²SCAN+rVV10+SOC", "formation energy": "r²SCAN+rVV10+SOC"}, "in_general": "The crystal is relaxed with density functional theory in a plane-wave PAW code, using r²SCAN+rVV10, with spin. That is r²SCAN, a meta-GGA functional, with the nonlocal rVV10 term for dispersion forces. DFT starts from a learned potential's guess (PET-MAD or PET-OMat) where that lies near the starting structure, and from the starting structure too where the guess goes far. A few collinear magnetic orders are tried wherever a moment survives, and the relaxation keeps the starting symmetry unless such an order lowers it. All this is at 0 K, for perfectly ordered crystals, without zero-point energy, spin–orbit coupling or a Hubbard U."}, "structure": {"cell": {"a": 6.532, "b": 13.949, "c": 6.056}, "sites": [["Cs", "4g", 0, 0.25, 0.2713], ["Cd", "4a", 0.25, 0, 0], ["Au", "4d", 0, 0, 0.5], ["S", "8m", 0, 0.1103, 0.7869]], "relaxed_in": "r²SCAN+rVV10", "starting_structure": "a measured one from the Crystallography Open Database", "before_relaxation": {"space_group": "Cmme", "cell": {"a": 6.583, "b": 14.055, "c": 6.037}, "sites": [["Cs", "4g", 0, 0.25, 0.2719], ["Cd", "4a", 0.25, 0, 0], ["Au", "4d", 0, 0, 0.5], ["S", "8m", 0, 0.1087, 0.7881]]}}, "values": {"volume_Å3_per_atom": 27.59, "density_g_per_cm3": 6.1, "formation_energy_eV_per_atom": -0.878, "cohesive_energy_eV_per_atom": 3.29, "band_gap_eV": 2.53, "least_direct_gap_eV": 2.74, "formation_energy_with_spin_orbit_eV_per_atom": -0.87, "band_gap_with_spin_orbit_eV": 2.39, "magnetic_order": "none"}, "measured": ["Measured at an unlisted temperature: a = 6.583 Å, b = 14.055 Å and c = 6.037 Å (Chemistry - A European Journal, 1998; COD 1510375). The relaxed volume is 1.2% smaller. In the measured cell, the relaxed fractional coordinates put every atom within 0.03 Å of its measured place."], "notes_on_the_results": {"notes": ["Relaxed CsCdAuS₂: space group Cmme, 10 atoms in the primitive cell, 27.59 Å³ per atom, 6.10 g/cm³", "Neighbours: Cs has 8 S (2 at 3.52, 2 at 3.68 and 4 at 3.82 Å) and 2 Au at 3.75 Å [CsS₈ cube]. Cd has 4 S at 2.59 Å [CdS₄ tetrahedron, angles 102 to 120°]. Au has 2 S at 2.32 Å (180° apart). S has 1 Au at 2.32 Å, 2 Cd at 2.59 Å and 4 Cs (1 at 3.52, 1 at 3.68 and 2 at 3.82 Å). The shortest Cd–Cd distance is 3.27 Å, Au–Au 3.27 Å and Cd–Au 3.44 Å.", "Formation energy: −0.878 eV per atom, from bcc Cs (space group Im-3m), hcp Cd (space group P6_3/mmc), fcc Au (space group Fm-3m) and orthorhombic S₈ (space group Fddd).", "Magnetism: no moments survive from a start with parallel spins.", "Band gap (r²SCAN+rVV10): 2.53 eV, indirect, from the zone-boundary point k = (0, 0, 0.5) to a point near k = (0, 0, 0.11). The least direct gap is 2.74 eV, at a point near k = (0, 0, 0.13). Here k is in the reciprocal axes of the conventional cell.", "Band gap in r²SCAN+rVV10, with spin–orbit coupling: 2.39 eV, against 2.53 eV without it. With it the least direct gap is 2.51 eV.", "In r²SCAN+rVV10 the coupling raises the formation energy by 0.008 eV per atom, to −0.870."]}, "run_times": {"this_calculation": ["r²SCAN+rVV10 single point, 3 runs (10 atoms): from 8 s (24 k-points) to 17 s (144 k-points) on 4 vCPUs, summing to 37 s.", "r²SCAN+rVV10 relaxation (10 atoms, 36 k-points, 6 steps): 12 s on 4 vCPUs (AMD EPYC).", "r²SCAN+rVV10 single point with band energies (10 atoms, 36 k-points, bands at 64 k-points): 6 s on 16 vCPUs (AMD EPYC).", "r²SCAN+rVV10 single point with band energies, 2 runs (10 atoms, 36 k-points): 13 s (bands at 20 k-points) and 19 s (bands at 30 k-points) on 4 vCPUs (Intel Xeon).", "r²SCAN+rVV10+SOC single point with band energies, 2 runs (10 atoms, 24 k-points): 7 s (bands at 12 k-points) and 11 s (with a search for the band edges over many further k-points) on 16 vCPUs (AMD EPYC).", "Together these used 12 vCPU-minutes."]}}